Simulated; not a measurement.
{"material": "amorphous SiO₂/largely crystalline HfO₂ with an oxide layer of 50% Sc and 50% Y", "family": "dipole layers between amorphous silica and largely crystalline hafnia", "design": {"dopant": "Y", "codopant": "Sc", "share": 50}, "added_cations_1e14_per_cm2": {"Sc": 3.63, "Y": 3.63}, "method": "Learned potentials made this structure. NEP89 quenched the two films, and PET-MAD relaxed them, and then, with every mass set to 25 u, melted the middle of the stack at 5000 K, held it at 3200 K for 4.5 ps, cooled it to 1400 K in 9 ps and then to 100 K, and relaxed it. r²SCAN at 500 eV (PAW, Γ point, dipole correction) then relaxed it for up to 12 steps, towards 0.12 eV/Å. Atoms tagged 0 stayed where the potentials put them, and those tagged 2 moved as one body. The undoped stacks' and crystalline oxides' values were calculated beforehand in the DFT code, with the same PAW files. A threshold shift is the vacuum step of a blank, which is the same stack with a layer of HfO₂, less this stack's.", "check_against_measurements": "This method missed its check: for six elements, differences between mean shifts were 0.32 V off, where 0.25 was allowed and predicting no change gives 0.44. That supports a large change's direction, and not its size. The other quantities are unchecked. Measured with Sc alone, in other stacks: −0.05 V for a whole film of its oxide, with fixed charge taken out (Adachi et al., ECS Transactions 11(4), 157, 2007). Measured with Y alone, in other stacks: −0.14 V for 0.1 nm of its oxide, and −0.22 V for 0.7 nm (Zheng et al., IEEE Transactions on Electron Devices, 2022).", "limits": "There is no silicon channel, gate metal or fixed charge, and the layer was put at the interface by hand. The potentials have no explicit long-range electrostatics. PET-MAD's energies favour large dipoles more than r²SCAN's do, so it probably exaggerates differences between layers. The slab's free faces can set its gap. The melt's height is fixed by an assumed volume for each oxide, which the added thickness mostly repeats.", "note": "This is one small glass. Its step scatters from glass to glass by 0.6 to 1.2 V, depending on the layer, so only the mean of many is a prediction. A state's shares are as the DFT code divides it among the atoms, and another division would give other shares.", "zero_of_the_shifts": "The blank only adds HfO₂ to HfO₂, which should shift nothing, yet its vacuum step lies 0.26 ± 0.05 V from that of the stack with no layer, for an unknown cause. So the zero of these shifts is unsure by about that much, and those from the blank were mostly more negative than the measured ones.", "threshold_shift_of_all_cells_V": {"mean": -0.287, "standard_error": 0.081, "cells": 128, "mean_from_the_stack_with_no_layer": -0.023}, "r2SCAN": {"vacuum_step_hafnia_less_silica_eV": 0.596, "slab_gap_eV": 3.208, "highest_filled_state_shares": {"Si": 0.0, "O": 0.96, "Hf": 0.04, "Sc": 0.0, "Y": 0.0}, "lowest_empty_state_shares": {"Si": 0.03, "O": 0.28, "Hf": 0.01, "Sc": 0.59, "Y": 0.09}, "threshold_shift_V": -2.737, "largest_force_left_eV_per_angstrom": 0.207, "dopants": {"Sc": {"effective_coordination_number": 4.88, "oxygen_bond_angstrom": 2.067, "share_of_its_oxygens_on_Si": 0.53, "share_of_its_oxygens_on_Hf": 0.63}, "Y": {"effective_coordination_number": 5.34, "oxygen_bond_angstrom": 2.275, "share_of_its_oxygens_on_Si": 0.45, "share_of_its_oxygens_on_Hf": 0.6}}, "Si_O_Si_bridges": 40, "oxygens_on_one_Si": 17, "O_O_bonds": 0}, "structure_from_the_learned_potentials": {"cell_angstrom": [10.5, 10.5, 29.0], "elements": "Si Si O O O Si O Si Si O O Si O O Si O O O O O O Si O O Si Si Si Si O O O Si O O O O Si O Si O O O O O Si O O O Si O O Si O Si O O Si O O O Si O Si O O O O O Si O Si O Hf O Hf O O O O O O O O O Hf Hf Hf Hf O O O O O O O Hf Hf Hf O O O O O Hf Hf O O O O Hf O Hf O O O Hf O Hf Hf O Hf O O Hf O O O O Hf Hf Hf O Hf O O O O O Hf O Hf O O O O O Sc Sc O O O Y O O O O Y O Sc Sc O Y Y O", "tags": "11010011101110000100101101000010011000100000001101111100010111110011101111111111112121212122211211222122222122221212212212121221212111212111122211111111111111111111", "positions_angstrom": [[0.787, 4.881, 12.808], [5.695, 7.523, 9.55], [6.332, 1.3, 5.214], [7.758, 5.39, 14.066], [5.314, 8.679, 8.422], [4.929, 1.329, 6.068], [5.66, 4.949, 12.51], [8.085, 3.256, 10.468], [6.826, 1.622, 12.427], [9.841, 3.925, 6.942], [8.097, 4.446, 11.583], [9.137, 5.312, 14.917], [0.757, 3.888, 11.552], [1.359, 10.039, 5.461], [8.41, 9.022, 7.408], [3.289, 8.158, 5.641], [5.456, 6.79, 6.438], [7.01, 2.893, 13.455], [3.045, 9.826, 7.654], [9.927, 9.384, 6.979], [4.479, 6.493, 10.018], [8.284, 3.799, 7.403], [1.519, 1.526, 11.169], [8.023, 0.553, 12.609], [10.483, 0.13, 6.106], [8.627, 4.774, 17.822], [7.74, 1.018, 5.989], [6.879, 6.454, 7.132], [4.402, 2.863, 6.148], [0.426, 1.409, 6.976], [9.382, 2.305, 10.727], [3.821, 6.833, 6.42], [3.861, 0.31, 5.378], [6.722, 8.886, 13.244], [9.029, 8.852, 11.627], [8.003, 7.577, 6.803], [0.567, 2.962, 7.368], [3.082, 6.84, 7.899], [0.445, 2.65, 10.569], [7.867, 2.301, 6.975], [8.279, 9.181, 9.0], [9.19, 0.723, 5.235], [6.716, 6.516, 8.751], [3.444, 5.372, 5.794], [4.472, 10.071, 8.427], [1.948, 3.514, 6.793], [4.352, 10.019, 14.949], [4.071, 10.348, 9.962], [2.856, 9.693, 6.024], [10.19, 4.494, 13.945], [6.858, 2.25, 10.902], [3.375, 5.802, 9.078], [6.043, 8.355, 10.846], [8.206, 9.473, 12.931], [8.104, 3.951, 8.995], [0.556, 2.949, 8.986], [3.469, 4.04, 6.744], [2.813, 10.171, 12.239], [7.447, 10.14, 6.77], [1.563, 8.127, 15.11], [7.109, 4.455, 12.888], [2.884, 2.048, 13.63], [1.017, 6.873, 10.611], [1.85, 8.189, 11.028], [3.98, 4.497, 8.249], [5.157, 0.792, 7.602], [1.957, 5.731, 9.909], [0.151, 9.989, 9.856], [2.027, 1.013, 12.752], [7.414, 4.981, 6.707], [9.508, 8.886, 10.049], [0.561, 6.37, 12.147], [6.19, 2.506, 18.48], [2.512, 2.995, 19.937], [6.34, 10.18, 17.553], [9.723, 6.743, 15.385], [7.649, 1.165, 18.449], [4.343, 7.858, 13.271], [4.903, 0.889, 18.684], [2.404, 8.334, 20.129], [9.512, 8.142, 20.156], [2.145, 4.837, 13.66], [2.386, 9.596, 23.777], [7.825, 8.928, 18.125], [2.384, 2.911, 22.252], [0.65, 9.145, 19.444], [5.883, 8.16, 22.257], [4.716, 1.595, 14.883], [4.134, 6.757, 21.771], [7.036, 9.362, 15.821], [9.385, 9.592, 23.782], [7.633, 9.279, 21.964], [2.383, 1.535, 23.724], [4.25, 3.444, 18.033], [10.258, 0.38, 19.486], [4.136, 0.246, 23.349], [1.023, 4.358, 18.643], [3.012, 1.619, 18.437], [2.384, 6.786, 23.727], [0.634, 9.279, 21.961], [0.637, 6.758, 21.77], [9.313, 3.539, 18.734], [0.634, 4.029, 21.959], [5.884, 2.912, 22.252], [7.635, 0.245, 23.35], [2.382, 4.344, 23.778], [7.632, 6.759, 21.771], [5.8, 8.155, 20.023], [4.133, 1.508, 21.768], [7.634, 5.495, 23.35], [0.636, 1.507, 21.766], [9.384, 2.911, 22.251], [5.986, 1.422, 16.366], [5.885, 4.34, 23.781], [2.161, 10.351, 18.397], [4.134, 5.495, 23.352], [7.635, 1.507, 21.767], [0.932, 6.851, 16.658], [0.635, 5.495, 23.349], [9.384, 6.782, 23.724], [9.651, 1.5, 18.086], [4.134, 4.03, 21.964], [7.798, 5.994, 18.516], [9.384, 8.161, 22.256], [2.341, 5.537, 19.512], [4.137, 9.282, 21.96], [9.384, 1.531, 23.72], [1.785, 4.954, 16.789], [2.385, 8.162, 22.254], [5.551, 8.401, 14.865], [0.635, 0.246, 23.348], [10.191, 5.721, 18.032], [7.689, 7.587, 19.586], [9.245, 9.112, 14.116], [5.884, 9.589, 23.786], [0.116, 8.484, 17.572], [9.385, 4.342, 23.779], [4.817, 5.936, 18.605], [3.974, 7.728, 19.007], [6.936, 4.052, 17.431], [4.026, 4.511, 19.844], [5.885, 1.53, 23.719], [7.635, 4.03, 21.962], [5.881, 6.781, 23.727], [5.2, 6.502, 15.514], [9.646, 0.408, 16.494], [5.199, 4.926, 16.809], [4.875, 9.391, 12.034], [4.312, 3.736, 15.241], [3.141, 1.431, 16.314], [9.014, 4.403, 16.238], [2.054, 3.235, 15.47], [2.622, 7.576, 17.487], [1.104, 2.524, 17.665], [0.792, 0.425, 13.569], [10.184, 7.371, 9.82], [4.163, 5.692, 13.706], [5.436, 0.921, 12.884], [2.068, 10.052, 10.254], [9.052, 9.096, 16.231], [4.761, 8.905, 17.453], [2.713, 9.552, 16.411], [0.795, 8.766, 13.233], [5.794, 3.403, 20.166]]}, "structure_after_r2SCAN": {"cell_angstrom": [10.5, 10.5, 29.0], "elements": "Si Si O O O Si O Si Si O O Si O O Si O O O O O O Si O O Si Si Si Si O O O Si O O O O Si O Si O O O O O Si O O O Si O O Si O Si O O Si O O O Si O Si O O O O O Si O Si O Hf O Hf O O O O O O O O O Hf Hf Hf Hf O O O O O O O Hf Hf Hf O O O O O Hf Hf O O O O Hf O Hf O O O Hf O Hf Hf O Hf O O Hf O O O O Hf Hf Hf O Hf O O O O O Hf O Hf O O O O O Sc Sc O O O Y O O O O Y O Sc Sc O Y Y O", "tags": "11010011101110000100101101000010011000100000001101111100010111110011101111111111112121212122211211222122222122221212212212121221212111212111122211111111111111111111", "positions_angstrom": [[0.872, 4.948, 12.67], [5.706, 7.532, 9.564], [6.332, 1.3, 5.214], [7.919, 5.384, 14.028], [5.314, 8.679, 8.422], [4.929, 1.329, 6.068], [5.802, 5.224, 12.426], [8.107, 3.297, 10.461], [6.78, 1.742, 12.335], [9.841, 3.925, 6.942], [8.188, 4.475, 11.572], [9.363, 5.356, 14.745], [0.835, 3.931, 11.441], [1.359, 10.039, 5.461], [8.41, 9.022, 7.408], [3.289, 8.158, 5.641], [5.456, 6.79, 6.438], [6.899, 3.01, 13.384], [3.045, 9.826, 7.654], [9.927, 9.384, 6.979], [4.475, 6.505, 10.019], [8.284, 3.799, 7.403], [1.378, 1.489, 11.279], [8.002, 0.7, 12.506], [10.483, 0.13, 6.106], [8.715, 5.193, 17.676], [7.74, 1.018, 5.989], [6.879, 6.454, 7.132], [4.402, 2.863, 6.148], [0.426, 1.409, 6.976], [9.373, 2.32, 10.722], [3.821, 6.833, 6.42], [3.861, 0.31, 5.378], [6.703, 9.084, 13.242], [9.019, 8.935, 11.612], [8.003, 7.577, 6.803], [0.567, 2.962, 7.368], [3.082, 6.84, 7.899], [0.431, 2.648, 10.573], [7.867, 2.301, 6.975], [8.279, 9.181, 9.0], [9.19, 0.723, 5.235], [6.716, 6.516, 8.751], [3.444, 5.372, 5.794], [4.472, 10.071, 8.427], [1.948, 3.514, 6.793], [4.211, 10.448, 14.775], [4.071, 10.391, 9.941], [2.856, 9.693, 6.024], [10.385, 4.394, 13.857], [6.824, 2.366, 10.821], [3.381, 5.808, 9.078], [6.06, 8.378, 10.84], [8.171, 9.626, 12.882], [8.104, 3.951, 8.995], [0.556, 2.949, 8.986], [3.469, 4.04, 6.744], [2.825, 10.265, 12.169], [7.447, 10.14, 6.77], [1.81, 8.231, 14.815], [7.164, 4.574, 12.843], [2.865, 2.288, 13.49], [0.996, 6.925, 10.537], [1.833, 8.224, 10.999], [3.98, 4.497, 8.249], [5.157, 0.792, 7.602], [1.942, 5.773, 9.864], [0.149, 10.045, 9.829], [2.086, 1.06, 12.827], [7.414, 4.981, 6.707], [9.513, 8.942, 10.039], [0.449, 6.392, 12.016], [6.249, 2.849, 18.216], [2.566, 3.597, 19.651], [6.232, 10.441, 17.585], [10.048, 6.799, 14.871], [7.714, 1.553, 18.242], [4.328, 8.179, 13.246], [4.888, 1.292, 18.58], [2.466, 8.958, 19.826], [9.556, 8.656, 19.798], [2.259, 5.104, 13.433], [2.45, 10.263, 23.431], [7.916, 9.384, 17.86], [2.448, 3.579, 21.905], [0.704, 9.585, 19.022], [5.947, 8.828, 21.911], [4.742, 1.961, 14.738], [4.198, 7.425, 21.425], [6.919, 9.944, 15.699], [9.45, 10.26, 23.435], [7.698, 9.947, 21.618], [2.447, 2.203, 23.378], [4.33, 3.85, 17.758], [10.312, 0.807, 19.181], [4.2, 0.914, 23.002], [1.134, 4.902, 18.496], [3.04, 2.066, 18.224], [2.448, 7.454, 23.38], [0.698, 9.947, 21.615], [0.701, 7.426, 21.424], [9.408, 4.071, 18.721], [0.698, 4.697, 21.612], [5.948, 3.58, 21.905], [7.699, 0.913, 23.004], [2.446, 5.012, 23.432], [7.697, 7.427, 21.424], [5.857, 8.846, 19.519], [4.197, 2.176, 21.421], [7.699, 6.163, 23.004], [0.701, 2.175, 21.419], [9.449, 3.579, 21.905], [5.901, 1.799, 16.293], [5.95, 5.008, 23.434], [2.122, 10.858, 18.038], [4.198, 6.163, 23.006], [7.7, 2.175, 21.42], [0.941, 7.254, 16.39], [0.699, 6.163, 23.003], [9.449, 7.45, 23.378], [9.692, 2.075, 17.934], [4.199, 4.697, 21.617], [7.84, 6.463, 18.186], [9.449, 8.829, 21.909], [2.538, 6.17, 19.213], [4.202, 9.95, 21.614], [9.448, 2.199, 23.374], [1.894, 5.439, 16.623], [2.45, 8.83, 21.908], [5.428, 8.823, 14.925], [0.699, 0.914, 23.001], [10.251, 6.23, 17.848], [7.741, 8.034, 19.3], [9.238, 9.38, 14.068], [5.948, 10.257, 23.439], [0.098, 9.056, 17.051], [9.449, 5.01, 23.432], [4.959, 6.384, 18.28], [3.897, 8.086, 18.71], [7.114, 4.398, 17.224], [4.166, 4.977, 19.498], [5.95, 2.197, 23.372], [7.699, 4.697, 21.615], [5.946, 7.448, 23.38], [5.3, 6.832, 15.335], [9.727, 1.162, 16.236], [5.37, 5.282, 16.562], [4.915, 9.557, 11.978], [4.387, 4.112, 15.02], [3.134, 1.906, 16.142], [9.281, 4.65, 16.182], [2.101, 3.684, 15.335], [2.452, 8.181, 17.336], [1.153, 3.071, 17.519], [1.112, 0.347, 13.894], [10.175, 7.438, 9.743], [4.254, 6.036, 13.537], [5.385, 1.067, 12.728], [2.062, 10.119, 10.285], [8.965, 9.899, 16.082], [4.756, 9.168, 17.064], [2.361, 10.14, 15.969], [0.706, 8.731, 13.165], [5.906, 3.938, 19.833]]}, "run_times": ["melt and quench of 2 cells with the learned potential PET-MAD, 64 runs (164 atoms): 2,066 to 5,312 s each on 4 vCPUs (AMD EPYC, Intel Xeon).", "r²SCAN relaxation, 128 runs (164 atoms): 88 to 698 s each on 16 vCPUs (AMD EPYC, Intel Xeon).", "HSE06 single point, 4 runs (164 atoms): 453 to 908 s each on 16 vCPUs (AMD EPYC, Intel Xeon)."]}